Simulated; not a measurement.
{"formula": "Zr2ZnP", "space_group": "P2_1/m", "property": "orbital make-up of the electronic states", "method": {"name": "r²SCAN, with Löwdin's projections of the states", "program": "our DFT code", "known_error": "In our tests on 61 crystals, our DFT code and VASP agreed within 0.05 eV on a centre and 1 point on a share nine times in ten, but another choice of orbitals often changes a share by 10 to 60% of itself, and typically moves a centre by 0.1 eV, or by 0.3 for an early metal's d and 0.7 for a metal's p."}, "notes": ["Our DFT code projects the states on free atoms' orbitals, made orthogonal by Löwdin's method, and our own script averages over energy, so counts and shares are approximate.", "A shell's centre is the mean energy of the middle 80% of its filled states, over all its element's atoms, and its marks are the means around their 10% and 90% points. Its count includes its share of the bonds, so a formally empty shell has one too.", "In our tests against measurement (in arXiv:1505.05245 and arXiv:2007.11150), r²SCAN put the d states of Zn and Cd 1.6 to 3.2 eV too high.", "Energies are from the Fermi level, and states are counted down to −17 eV. A shell may have gaps between its marks, so its centre is a mean and needn't be a level. Weight in a distant band can pull a mark far out, and the centre too.", "Densities of states are of both spins, and are converged to about 5%, except beside narrow peaks and in dips. Those at the Fermi level are averaged over about 0.1 eV, so beside a steep edge they take in its tail.", "The rest of the states lies in shells that aren't named, such as most elements' outer s, or in no orbital, as between the atoms. Most metals' empty p shells aren't projected on, so their neighbours' counts and shares take in part of that weight."], "structure": {"cell": {"a": 5.332, "b": 3.708, "c": 7.585, "beta": 110.15}, "sites": [["Zr", "2e", 0.1997, 0.25, 0.4196], ["Zr", "2e", 0.7302, 0.25, 0.9362], ["Zn", "2e", 0.6203, 0.25, 0.2909], ["P", "2e", 0.1363, 0.25, 0.7912]], "relaxed_in": "r²SCAN", "starting_structure": "a calculated one from the Alexandria database"}, "values": {"filled_shells": {"Zr 4d": {"electrons_per_atom": 3.4, "centre_eV": -2.01, "lower_mark_eV": -6.2, "upper_mark_eV": -0.4}, "Zn 3d": {"electrons_per_atom": 9.9, "centre_eV": -7.62, "lower_mark_eV": -7.8, "upper_mark_eV": -7.4}, "P 3p": {"electrons_per_atom": 3.9, "centre_eV": -4.27, "lower_mark_eV": -6.7, "upper_mark_eV": -2.3}}, "states_at_the_fermi_level_per_eV_per_atom": 0.44, "mean_states_per_eV_per_atom_in_ranges_from_the_fermi_level": {"−1.5 to 0 eV": 0.74, "−0.3 to 0 eV": 0.48, "0 to 0.3 eV": 0.38, "0 to 1.5 eV": 0.39}, "shares_at_the_fermi_level_percent": {"Zr 4d": 86, "P 3p": 3, "Zn 3d": 1, "the rest": 10}, "states_at_the_fermi_level_per_eV_per_atom_of_its_element": {"Zr 4d": 0.76, "Zn 3d": 0.022, "P 3p": 0.05}}, "ground_state": {"method": "r²SCAN", "program": "our DFT code", "energy_above_hull_meV_per_atom": 40, "magnetic_order": "none"}, "notes_on_the_results": {"notes": ["Within 1.5 eV of the Fermi level the density of states, per eV and atom and averaged over about 0.1 eV, is highest (1.18) at −1.25 eV. It stays above half of that from −1.58 to −0.53 eV, which reaches beyond those 1.5 eV. Within 1.5 eV of the Fermi level it is lowest (0.26) at +0.50 eV."]}, "run_times": {"this_property": ["Our DFT code, r²SCAN single point with density of states (8 atoms, 350 k-points, 2,106-point k-mesh for the density of states): 27 s on 16 vCPUs (AMD EPYC)."]}}